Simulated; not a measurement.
{"formula": "Ca4IrSb", "space_group": "C2/c", "property": "plasma frequency and Fermi velocity", "method": {"name": "r²SCAN", "program": "The DFT code and BoltzTraP2 26.3.1", "known_error": "In our tests on 28 metals, its plasma frequencies missed the measured ones by 13% in the median and were mostly too high, most of all in the magnets Fe and FeSn, at 1.7 and 2.6 times the measured."}, "notes": ["BoltzTraP2 interpolated the bands from 455 irreducible k-points. The sums over the Fermi surface are at 300 K, without spin–orbit coupling. The plasma frequency is Drude's, unscreened. All electrons are taken to have one mean free path λ, which isn't calculated. Correlations that make electrons heavier are left out.", "These are the figures of the magnetic order that is given, and can change much with that order."], "caution": "The crystal's structure or ground state is in some doubt; see the notes after the results.", "structure": {"cell": {"a": 9.355, "b": 13.842, "c": 6.336, "beta": 118.74}, "sites": [["Ca", "8f", 0.1144, 0.1682, 0.0778], ["Ca", "8f", 0.2205, 0.4396, 0.3073], ["Ir", "4e", 0, 0.0009, 0.25], ["Sb", "4e", 0, 0.6339, 0.25]], "relaxed_in": "r²SCAN", "starting_structure": "a calculated one from the Alexandria database"}, "values": {"plasma_frequency_eV": 1.78, "rms_fermi_velocity_1e5_m_per_s": 3.12, "resistivity_times_mean_free_path_1e-16_ohm_m2": 51.0, "lowest_plasma_frequency_eV": 1.4, "highest_plasma_frequency_eV": 2.05, "resistivity_times_mean_free_path_along_best_axis_1e-16_ohm_m2": 37.4, "resistivity_times_mean_free_path_along_worst_axis_1e-16_ohm_m2": 80.2, "spin_polarisation_of_current_percent": 23}, "ground_state": {"method": "r²SCAN", "program": "dft", "energy_above_hull_meV_per_atom": 44, "magnetic_order": "ferromagnetic", "kind_of_order_is_decided_in_this_method": false}, "notes_on_the_results": {"notes": ["The plasma frequency is 2.05 eV at 2° from c, 1.83 at 2° from the normal to the bc plane and 1.40 along b, with a root mean square of 1.78.", "The resistivity times λ is 37.4 × 10⁻¹⁶ Ω m² at 2° from c, 50.8 at 2° from the normal to the bc plane and 80.2 along b, with a harmonic mean of 51.0.", "The mean plasma frequency is 1.40 eV for the majority spin and 1.11 eV for the minority spin, which add in squares. In these sums the two spins have 0.19 and 0.18 states per eV and atom, with root-mean-square velocities of 3.40 and 2.78 × 10⁵ m/s. With one relaxation time, the current's spin polarisation is 23%, in favour of the majority spin.", "The remaining notes are on the crystal's structure and ground state.", "The magnetic order is undecided, since a rougher run with opposed spins, which are slight within the atomic spheres, ended near or below parallel spins and wasn't followed up. DFT often gives a metal weak moments that the real one lacks, so this one's may not be real."]}, "run_times": {"this_property": ["r²SCAN single point with band energies, 5 runs (12 atoms, 288 k-points, spin-polarised): from 58 s (bands at 172 k-points) to 2.1 min (bands at 320 k-points) on 16 vCPUs (AMD EPYC), summing to 7.5 min.", "BoltzTraP2, band interpolation and Boltzmann transport, 3 runs (12 atoms, 9 bands): from 3 s (74 irreducible k-points) to 4 s (455 irreducible k-points) on 4 vCPUs (AMD EPYC), summing to 10 s.", "Together these used 2.0 vCPU-hours."]}}